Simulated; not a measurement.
{"formula": "Ba2Pt4Sb3As", "space_group": "P-4m2", "property": "band gap", "method": {"name": "HSE06, without phonons or spin–orbit coupling", "program": "dft", "known_error": "In our tests HSE06 closed several narrow gaps, of up to 0.3 eV, and an optical one of 0.75 eV. A zero can also be false where the real crystal has a lower symmetry."}, "values": {"band_gap_eV": 0.0, "band_gap_with_spin_orbit_eV": null}, "structure": {"cell": {"a": 4.753, "c": 10.443}, "sites": [["Ba", "2g", 0, 0.5, 0.2526], ["Pt", "1a", 0, 0, 0], ["Pt", "1b", 0.5, 0.5, 0], ["Pt", "2g", 0, 0.5, 0.6112], ["Sb", "1c", 0.5, 0.5, 0.5], ["Sb", "2g", 0, 0.5, 0.8735], ["As", "1d", 0, 0, 0.5]], "relaxed_in": "r²SCAN", "starting_structure": "a calculated one from the Alexandria database"}, "ground_state": {"method": "r²SCAN", "program": "dft", "energy_above_hull_meV_per_atom": 23, "band_gap_eV": 0.0, "band_gap_with_spin_orbit_eV": 0.0, "magnetic_order": "none"}, "notes_on_the_results": {"notes": ["HSE06 with spin–orbit coupling wasn't run, since so plain a metal would have no gap with it either."]}, "run_times": {"this_property": ["HSE06 single point with band energies (10 atoms, 64 k-points, bands at 5 k-points): 49 s on 16 vCPUs (AMD EPYC)."]}}